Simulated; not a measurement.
{"formula": "Na14Cd2O9", "space_group": "P-3", "property": "band gap under pressure", "method": {"name": "r²SCAN, from cells of slightly less and more volume with the shape and atoms relaxed, at 0 K", "program": "dft", "known_error": "In our tests of r²SCAN on nine mostly stiff crystals without moments, the gap's dE/d ln V was on average 1.0 eV from the measured one and its dE/dP 7 meV per GPa, though a soft crystal's error per GPa can be many times that."}, "notes": ["The remaining notes are on the crystal's structure and ground state.", "The gap of an oxide of Zn, Cd, In or tetravalent Sn in r²SCAN is often half the real one."], "values": {"gap_slope_with_pressure_meV_per_GPa": 46.9, "gap_slope_with_log_volume_eV": -2.62, "least_direct_gap_slope_with_log_volume_eV": -2.62, "hydrostatic_bulk_modulus_GPa": 55.9}, "structure": {"cell": {"a": 6.728, "c": 9.374}, "sites": [["Na", "2c", 0, 0, 0.2539], ["Na", "6g", 0.0411, 0.3583, 0.0922], ["Na", "6g", 0.0609, 0.6867, 0.4094], ["Cd", "2d", "1/3", "2/3", 0.7403], ["O", "1a", 0, 0, 0], ["O", "2d", "1/3", "2/3", 0.9753], ["O", "6g", 0.0388, 0.6947, 0.6598]], "relaxed_in": "r²SCAN", "starting_structure": "a calculated one from the Materials Project"}, "ground_state": {"method": "r²SCAN", "program": "dft", "energy_above_hull_meV_per_atom": 2, "band_gap_eV": 1.97, "magnetic_order": "none"}, "notes_on_the_results": {"notes": ["With 2% less and more volume (steps of 0.02 in ln V), and the shape and atoms relaxed, the pressure changes by +1.17 and −1.07 GPa, which is a bulk modulus of 55.9 GPa. Each 1% of volume changes a by 0.32% and c by 0.36%.", "The r²SCAN gap changes by +53 meV when squeezed and by −52 meV when stretched, so dE/d ln V is −2.62 eV and dE/dP is 46.9 meV per GPa.", "The gap stays direct, so the least direct gap has nearly the same slope."]}, "run_times": {"this_property": ["r²SCAN relaxation in a fixed cell, 5 runs (25 atoms, 150 k-points): from 12 s (1 step) to 19 s (4 steps) on 16 vCPUs (AMD EPYC), summing to 74 s.", "r²SCAN single point with band energies (25 atoms, 24 k-points, bands at 16 k-points): 14 s on 4 vCPUs (AMD EPYC).", "r²SCAN single point with band energies, 2 runs (25 atoms, 24 k-points, bands at 20 k-points): 6 to 7 s each on 16 vCPUs (AMD EPYC).", "Together these used 24 vCPU-minutes."]}}